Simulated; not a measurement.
{"formula": "Zn2NiV3O8", "space_group": "C2", "property": "Bader charges", "method": {"name": "r²SCAN+U (U = 2.4 eV on Ni and 1 eV on V), with Bader's analysis of the density", "program": "our DFT code", "known_error": "In our tests on over 100 crystals, our DFT code's and VASP's mean charges of an element differed by 0.01 e in the median, and by about 0.3 e at most, in perchlorates, where our DFT code's match a calculation with all the electrons."}, "notes": ["Sites are numbered by element in the order of the structure's list, and are given only where an element's atoms differ by 0.05 e or more.", "A Bader charge is not an oxidation state: in a salt it's usually smaller, and in an alloy it also counts how the atoms share the space.", "Our own script averages the atoms' charges, and gives any maximum of the density on a bond between two like atoms of a non-metal or metalloid to those atoms.", "The remaining notes are on the crystal's structure and ground state.", "The crystal's structure is within 0.1 Å of space group C2/m.", "In our tests on oxides, the gap in r²SCAN with a U missed measured ones by 0.5 eV on average, and was about as often too wide as too narrow.", "r²SCAN+U can choose the wrong magnetic order, or give one to a crystal that really has none.", "With a U, an order of the d orbitals can distort a crystal far more than it really does."], "structure": {"cell": {"a": 10.137, "b": 5.954, "c": 5.983, "beta": 125.74}, "sites": [["Zn", "4c", 0.1253, 0, 0.8684], ["Ni", "2a", 0, 0.504, 0], ["V", "2b", 0, 0.4984, 0.5], ["V", "4c", 0.2485, 0.2563, 0.5005], ["O", "4c", 0.0071, 0.2751, 0.2668], ["O", "4c", 0.0109, 0.7312, 0.2722], ["O", "4c", 0.2349, 0.5071, 0.7251], ["O", "4c", 0.2482, 0.5055, 0.2801]], "relaxed_in": "r²SCAN+U (U = 2.4 eV on Ni and 1 eV on V)", "starting_structure": "a guess, made by putting other elements into another crystal's structure, and relaxing or resizing it with learned potentials"}, "values": {"mean_charges_e": {"Zn": 1.35, "Ni": 1.31, "V": 2.03, "O": -1.26}, "charges_of_unlike_sites_e": {"V1": 2.16, "V2": 1.97}, "mean_basin_volumes_Å3": {"Zn": 10.6, "Ni": 8.6, "V": 7.4, "O": 11.8}}, "ground_state": {"method": "r²SCAN+U", "program": "our DFT code", "energy_above_hull_meV_per_atom": 0, "magnetic_order": "antiferromagnetic"}, "notes_on_the_results": {"notes": ["The remaining notes are on the crystal's structure and ground state.", "The crystal's relaxation began in space group R-3m with 14 atoms in the primitive cell, and didn't keep that symmetry."]}, "run_times": {"this_property": ["Our DFT code, r²SCAN+U single point with Bader charges (28 atoms, 150 k-points, spin-polarised): 2.2 min on 16 vCPUs (AMD EPYC)."]}}